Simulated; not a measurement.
{"formula": "NdPO4", "space_group": "P2_1/c", "property": "the elastic constants, and the bulk, shear and Young's moduli", "method": {"name": "small strains, starting from the crystal as relaxed in revTPSS", "program": "VASP 6.6.1", "run_in": "revTPSS", "as_run": ["VASP strained the relaxed crystal, in revTPSS."], "in_general": "The cell is strained slightly along each independent direction, its atoms are relaxed, and the elastic constants are read from the stresses, in the ground state's own method and magnetic order. The moduli are Hill's means for a dense polycrystal at 0 K. They say how a perfect crystal gives at first, and nothing of when it yields or breaks. Our DFT code, VASP or ABINIT gives the forces and stresses, and our own scripts fit the constants to them. Outside our DFT code they also relax the atoms, and they correct VASP's stress for its cutoff.", "caveats": ["Our PAW files hold the 4f electrons of Nd in the core, as those of a trivalent ion, so its 4f moments and levels are left out unless a method treats that shell by name."]}, "notes": ["VASP strained the relaxed crystal, in revTPSS."], "values": {"bulk_modulus_in_GPa": 119, "shear_modulus_in_GPa": 60, "Young's_modulus_in_GPa": 154}, "structure": {"cell": {"a": 6.394, "b": 6.99, "c": 8.154, "beta": 126.01}, "sites": [["Nd", "4e", 0.1826, 0.1579, 0.2834], ["P", "4e", 0.3093, 0.6626, 0.1964], ["O", "4e", 0.1147, 0.6675, 0.6184], ["O", "4e", 0.1916, 0.5041, 0.251], ["O", "4e", 0.3361, 0.6059, 0.0259], ["O", "4e", 0.412, 0.2132, 0.1256]], "relaxed_in": "revTPSS", "starting_structure": "a measured one from the Crystallography Open Database"}, "notes_on_the_results": {"notes": ["Elastic constants in GPa (atoms relaxed under strains of about 1%, x along a and y in the plane of a and b): C₁₁ = 266, C₁₂ = 69.7, C₁₃ = 71.8, C₂₂ = 222, C₂₃ = 69.3, C₃₃ = 188, C₄₄ = 53.6, C₅₅ = 51.4, C₆₆ = 53.0, C₁₅ = −1.1, C₂₅ = −19.1, C₃₅ = −15.6, C₄₆ = −14.4.", "A polycrystal, by Hill's mean: bulk modulus 119 GPa, shear modulus 59.8 GPa, Young's modulus 154 GPa, Poisson's ratio 0.29."]}, "run_times": {"this_calculation": ["The learned potential PET-OMat, finite-difference Hessian to precondition DFT's relaxation, 9 runs (24 atoms): 12 to 21 s each on 4 vCPUs (AMD EPYC), summing to 2.7 min.", "VASP, revTPSS relaxation in a fixed cell for the elastic constants, 9 runs (24 atoms, 72 k-points): from 3.9 min (2 steps) to 12 min (3 steps) on 16 vCPUs, summing to 70 min.", "Together these used 19 vCPU-hours."]}}